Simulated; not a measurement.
{"material": "amorphous MgAl₂O₄", "defect": "interstitial H", "method": "These results are calculated by density functional theory, in the hybrid HSE06 unless a key names another functional. The film is modelled by 6 periodic cells, with no surface, which were chosen from 8 for a low energy and a wide gap. First the learned potential PET-MAD-S 1.6 quenched them from the melt at about 60 K/ps, with springs to keep hot anions from pairing. r²SCAN then aged each by keeping whichever of over 100 local disturbances lowered it, and r²SCAN+rVV10 relaxed it to zero stress. Plain r²SCAN then relaxed its atoms once more. Each site is a random hollow of a cell. The film only relaxes about the defect, and isn't melted or annealed with it, so an impurity that was there during growth may be bonded otherwise. The search can move the defect by a bond or more, and to another place at each charge. Our plane-wave PAW DFT code relaxed each charge at fixed volume and spin, first in r²SCAN (500 eV) from distorted starts and from the neighbouring charges' structures, and then in HSE06 (450 eV) from the best of those, at the k-point (¼, ¼, ¼), with Γ too for the band edges. Spin–orbit coupling and zero-point motion are left out. Charged cells have Kumagai and Oba's correction, and vertical levels that of Gake et al., both in our own code, with the film's dielectric constants from perturbation theory in r²SCAN, at Γ in one to three of its cells.", "known_error": "In our tests, mostly on vacancies, H and main-group guests in oxides and nitrides, a site's thermodynamic level in HSE06 moved by 0.05 eV in VASP at the same structures (root mean square), by 0.2 in a cell four times as large, and by 0.2 with 60% more starts, which moved a mean of six sites by 0.1. Most hardly moved, and a few by 1 eV or more. Those starts moved HSE06's vertical levels by 0.4 eV, and formation energies in both HSE06 and r²SCAN by 0.2, apart from two sites in Si₃N₄. Where we compared them, HSE06's gaps of such cells lay from about 1.5 eV under measured ones (SiO₂ and AlN) to about 1 over (Nb₂O₅), so whether a level near an edge is in a real film's gap isn't settled.", "check_against_measurements": "In HSE06, eleven vertical levels in amorphous oxides were 0.9 eV from measured absorption, photoemission and detrapping energies (root mean square), which misses our bar of 0.6, though an absorption also has the attraction that these leave out. The error in a change was 1.2 eV, against 2.1 for predicting none. HSE06's thermodynamic levels in two silicate glasses failed against redox potentials in melts: under 80% of pairs were in order, and changes were worse than predicting none. A melt compensates each charge and these cells don't, and the errors follow the defect's charge, by about 1 eV for each unit.", "definitions": "A level is the Fermi level at which two relaxed charges are equal in energy, whatever barrier lies between them. A vertical level keeps the atoms of its first charge, and has no attraction between electron and hole. Each method's edges are its own highest filled and lowest empty levels of the same cell with nothing added. They can be tail states, and they and the film's own traps can lie on the miscoordinated atoms that a fast quench leaves. U is the level at which a charge gains an electron less that at which it loses one. It is given only at sites where every carrier is on or beside the defect, so its mean needn't be the difference of the mean levels. A carrier counts as spread if under about half of it lies in a sphere of 15 atoms' volume. So small a cell can't hold a shallow, hydrogen-like state. A state with no unpaired electron is spin-restricted. Each method has its own state of each charge, which is the lowest that it found, except that one with a spread carrier has to be 0.7 eV lower to count, and one with a carrier trapped elsewhere 0.5 eV. Charges that weren't tried can be lower, as the film itself can trap further carriers. A bond is any contact within 0.45 Å of the covalent radii's sum that no third atom bridges at over 80°. Formation energies have the Fermi level at the method's own valence edge, and exchange atoms with H₂ molecules. They leave out what the glass itself gained, where undoing the defect shows a gain. An atom's spin or share is that in its Voronoi cell.", "charges_tried": ["+1", "0", "−1"], "site": "1 of 6", "place_angstrom": [1.67, 7.44, 3.93], "the_host_cells_atoms_by_number_of_bonds_in_r2scan": {"Al": {"4": 15, "5": 14, "6": 1}, "Mg": {"4": 8, "5": 6, "6": 1}, "O": {"2": 1, "3": 34, "4": 25}}, "structure_before_relaxing_made_from_the_r2scan_host": {"lattice_angstrom": [[10.447, 0.019, -0.04], [0.021, 10.266, 0.181], [-0.04, 0.179, 10.483]], "positions_angstrom": {"Al1": [1.26, 9.81, 3.85], "Al2": [0.5, 5.47, 6.06], "Al3": [0.88, 9.59, 0.73], "Al4": [9.5, 1.02, 5.87], "Al5": [7.28, 7.59, 9.92], "Al6": [8.82, 6.41, 8.09], "Al7": [5.81, 3.59, 3.94], "Al8": [3.01, 1.25, 1.59], "Al9": [2.69, 9.31, 6.82], "Al10": [2.61, 4.46, 4.42], "Al11": [8.78, 2.96, 1.05], "Al12": [8.59, 1.31, 3.38], "Al13": [6.08, 1.05, 8.55], "Al14": [-0.02, 8.35, 6.32], "Al15": [10.11, 1.51, 8.99], "Al16": [6.67, 5.59, 6.21], "Al17": [2.53, 4.34, 1.5], "Al18": [4.44, 6.99, 9.82], "Al19": [10.18, 4.74, 2.85], "Al20": [4.85, 5.85, 2.76], "Al21": [2.59, 7.57, 1.63], "Al22": [6.97, 7.8, 2.28], "Al23": [10.04, 7.88, 3.13], "Al24": [8.16, 9.79, 7.99], "Al25": [4.93, 3.29, 6.98], "Al26": [8.31, 9.95, 0.69], "Al27": [6.52, 5.01, 0.51], "Al28": [3.02, 1.26, 8.93], "Al29": [1.56, 2.87, 6.96], "Al30": [5.95, 0.3, 2.87], "Mg31": [8.68, 3.75, 5.47], "Mg32": [3.55, 6.3, 6.71], "Mg33": [9.9, 6.55, 0.6], "Mg34": [7.75, 8.5, 5.01], "Mg35": [5.0, 9.57, 0.45], "Mg36": [0.29, 4.43, 9.39], "Mg37": [1.4, 7.34, 9.02], "Mg38": [5.56, 8.5, 7.25], "Mg39": [3.33, 4.59, 9.17], "Mg40": [4.09, 8.54, 4.29], "Mg41": [5.49, 2.54, 1.22], "Mg42": [0.75, 2.35, 4.04], "Mg43": [7.63, 3.83, 8.84], "Mg44": [6.4, 1.0, 5.35], "Mg45": [3.48, 1.31, 4.71], "O46": [8.1, 4.94, 7.19], "O47": [8.33, 7.61, 3.38], "O48": [6.29, 2.11, 3.04], "O49": [1.29, 7.9, 0.38], "O50": [3.16, 6.56, 8.63], "O51": [5.9, 4.55, 2.19], "O52": [6.51, 10.25, 7.29], "O53": [3.9, 7.97, 0.52], "O54": [0.26, 6.43, 2.46], "O55": [2.41, 2.96, 5.32], "O56": [3.41, 2.98, 7.92], "O57": [8.26, 8.09, 8.47], "O58": [1.31, 1.8, 8.44], "O59": [5.7, 8.05, 9.17], "O60": [10.15, 0.65, 4.17], "O61": [3.54, 2.92, 1.36], "O62": [8.13, 1.91, 5.16], "O63": [8.53, 8.11, 0.65], "O64": [0.98, 4.48, 7.48], "O65": [10.07, 4.85, 4.65], "O66": [2.24, 0.46, 0.18], "O67": [4.96, 10.26, 4.51], "O68": [8.47, 1.17, 1.51], "O69": [6.98, 4.56, 4.82], "O70": [6.47, 6.74, 0.97], "O71": [3.47, 0.06, 7.75], "O72": [7.61, 5.84, 9.54], "O73": [6.65, 9.45, 1.67], "O74": [9.95, 10.44, 10.28], "O75": [6.72, 7.32, 6.18], "O76": [9.02, 9.45, 6.33], "O77": [9.4, 4.67, 1.2], "O78": [1.54, 4.07, 2.99], "O79": [4.29, 4.69, 4.03], "O80": [7.11, 3.31, 0.3], "O81": [9.12, 1.01, 7.67], "O82": [9.45, 2.94, 2.91], "O83": [1.84, 4.65, 10.42], "O84": [4.72, 1.17, 9.65], "O85": [0.08, 2.43, 6.05], "O86": [3.9, 8.13, 6.25], "O87": [7.34, 0.18, 9.45], "O88": [1.24, 8.59, 7.5], "O89": [9.44, 2.98, 9.72], "O90": [2.2, 10.16, 5.4], "O91": [4.61, 0.6, 1.73], "O92": [6.28, 2.67, 7.94], "O93": [7.46, 10.18, 4.02], "O94": [10.21, 6.29, 9.2], "O95": [5.47, 7.4, 3.31], "O96": [2.14, 5.79, 5.45], "O97": [2.59, 8.63, 3.02], "O98": [5.09, 2.52, 5.4], "O99": [3.23, 5.92, 1.98], "O100": [0.41, 8.31, 4.65], "O101": [2.06, 1.15, 3.04], "O102": [4.9, 5.28, 10.12], "O103": [0.18, 9.35, 2.34], "O104": [5.09, 5.05, 6.88], "O105": [9.89, 6.76, 6.63], "H106": [1.67, 7.44, 3.93]}}, "gap_in_hse06_ev": 5.34, "gap_in_r2scan_ev": 4.27, "levels": [{"charges": "+1/0", "above_valence_edge_in_hse06_ev": 5.77, "below_conduction_edge_in_hse06_ev": -0.43, "above_valence_edge_in_r2scan_ev": 4.74, "notes_on_hse06": ["Here it lies above the conduction edge, so charge 0 is at best metastable."]}, {"charges": "0/−1", "above_valence_edge_in_hse06_ev": 2.3, "below_conduction_edge_in_hse06_ev": 3.04, "above_valence_edge_in_r2scan_ev": 1.5}, {"charges": "+1/−1", "above_valence_edge_in_hse06_ev": 4.03, "below_conduction_edge_in_hse06_ev": 1.31, "above_valence_edge_in_r2scan_ev": 3.12}], "vertical_levels": [{"from_charge": "0", "to_charge": "+1", "above_valence_edge_in_hse06_ev": 0.01, "below_conduction_edge_in_hse06_ev": 5.33}, {"from_charge": "0", "to_charge": "−1", "above_valence_edge_in_hse06_ev": 5.06, "below_conduction_edge_in_hse06_ev": 0.28}, {"from_charge": "−1", "to_charge": "0", "above_valence_edge_in_hse06_ev": 0.21, "below_conduction_edge_in_hse06_ev": 5.13}], "u_by_charge_in_hse06_ev": {"0": -3.48}, "states_in_hse06": [{"charge": "+1", "unpaired_electrons": 0, "carriers": "on or beside the defect", "lowest_of_the_charges_tried_at_fermi_levels": "below 4.03 eV", "formation_energy_in_hse06_ev": -3.2, "formation_energy_in_r2scan_ev": -2.3, "correction_included_in_hse06_ev": 0.25, "bonds_of_the_added_H": "O at 0.97 Å", "unpaired_electrons_tried_in_either_method": [0], "starts": {"HSE06": 1, "r²SCAN": 22}, "largest_force_ev_per_angstrom": 0.055, "relaxed_positions_of_atoms_that_moved_over_0.15_angstrom": {"Al1": [1.09, 9.99, 3.97], "Al21": [2.54, 7.39, 1.57], "Mg40": [4.32, 8.44, 4.38], "O97": [2.7, 8.14, 3.22], "O103": [0.38, 9.34, 2.38], "H106": [2.09, 7.68, 3.83]}}, {"charge": "0", "unpaired_electrons": 1, "carriers": "on or beside the defect", "formation_energy_in_hse06_ev": 2.57, "formation_energy_in_r2scan_ev": 2.44, "bonds_of_the_added_H": "Mg at 2.08 Å", "atoms_with_most_spin": [{"atom": "H106", "spin": 0.69}, {"atom": "O97", "spin": 0.12, "from_the_added_atom_angstrom": 2.1, "bonds": "Al at 1.75, Al at 1.97, Mg at 2.01 Å"}], "other_minima": [{"uncorrected_energy_over_this_in_hse06_ev": 0.09, "unpaired_electrons": 1}], "unpaired_electrons_tried_in_either_method": [1], "starts": {"HSE06": 2, "r²SCAN": 21}, "largest_force_ev_per_angstrom": 0.026, "relaxed_positions_of_atoms_that_moved_over_0.15_angstrom": {"H106": [2.79, 6.95, 4.08]}}, {"charge": "−1", "unpaired_electrons": 0, "lowest_of_the_charges_tried_at_fermi_levels": "above 4.03 eV", "formation_energy_in_hse06_ev": 4.87, "formation_energy_in_r2scan_ev": 3.94, "correction_included_in_hse06_ev": 0.22, "bonds_of_the_added_H": "Al at 1.70, Mg at 1.94, Mg at 2.08 Å", "unpaired_electrons_tried_in_either_method": [0], "starts": {"HSE06": 1, "r²SCAN": 14}, "largest_force_ev_per_angstrom": 0.023, "relaxed_positions_of_atoms_that_moved_over_0.15_angstrom": {"Al20": [4.79, 5.95, 3.12], "Al22": [7.07, 7.84, 2.17], "Al27": [6.41, 5.05, 0.65], "Mg36": [0.26, 4.45, 9.56], "Mg41": [5.48, 2.33, 1.05], "O51": [5.96, 4.77, 2.36], "O77": [9.57, 4.61, 1.12], "O79": [4.18, 4.32, 3.86], "O95": [5.63, 7.57, 3.2], "O96": [2.09, 5.66, 5.54], "H106": [4.1, 6.52, 4.56]}}]}